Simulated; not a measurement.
{"series": "Core levels after adsorption of the chlorosilanes on AlN(0001), with three F for every four top Al atoms", "what_changes": "the number of Cl", "about": "These values are gathered from the members' own records, and the series may have further members that aren't given here. A pair of members is compared in the methods that have both. The methods disagree on it if two put it in opposite orders, each by more than any stated margin, and it's otherwise too close to tell if one is within that margin. Signs are counted likewise. A percentage is null where the mean size is within the margin. Agreement between methods doesn't show that they're right.", "quantities": [{"quantity": "Si 2p3/2 binding energy from the clean face's vacuum level, in eV", "methods_and_checks": ["Plane-wave PAW DFT in VASP 6.6.1, as the difference of total energies with and without a core hole, corrected on a surface for the hole's periodic images. Each functional takes the same structure, which r²SCAN+rVV10 in our DFT code relaxed, mostly from a learned potential's proposal. Each element's binding energies are tied to one measured line, so the functionals' agreement on their size shows little, and it's their changes between members that test them. The runs have a frozen core, and on our test molecules r²SCAN's 2p shifts of Al, Si, P and S were on average 6 to 7% larger than all-electron PySCF's, by up to 0.6 eV, and some metals' were off by as large a share or more. A small shift whose initial- and final-state parts nearly cancel can be off by a larger one. A member with unlike atoms of an element gives the sort that its note names. Unless the quantity names an element, that atom can be of another element from one member to the next, as the one that binds comes first. Outside metals each face has its own zero, its vacuum level, so a change of binding energy between faces includes that of their potentials, and spectra wouldn't show it as it stands. Members can differ in their site and coverage, and their own records have the known errors."], "members": [{"member": "SiH4", "note": "2p3/2 of Si in SiH4, bonded to 4 H; its own record has a doubt; its sort is unchecked against measurements", "r²SCAN": 107.08, "HSE06": 107.14, "PBEsol": 107.0}, {"member": "SiH2Cl2", "note": "2p3/2 of Si in SiH2Cl2, bonded to 2 H and 2 Cl; its own record has a doubt; its sort is unchecked against measurements", "r²SCAN": 108.92, "HSE06": 109.02, "PBEsol": 108.77}, {"member": "SiCl4", "note": "2p3/2 of Si in SiCl4, bonded to 4 Cl, and to F of the surface; its own record has a doubt; its sort is unchecked against measurements", "r²SCAN": 111.11, "HSE06": 111.29, "PBEsol": 110.79}], "agreement": {"margin": 0.1, "all methods": {"on_each_member's_sign": {"agree": 3, "disagree": 0}, "on_each_pair's_order": {"agree": 3, "disagree": 0}}, "HSE06 against r²SCAN": {"on_each_member's_sign": {"agree": 3, "disagree": 0}, "on_each_pair's_order": {"agree": 3, "disagree": 0}, "mean_difference": 0.113, "mean_absolute_difference_as_percent_of_the_mean_size": 0.1, "mean_absolute_difference_in_changes_between_members_as_percent_of_their_mean_size": 3.0}, "PBEsol against r²SCAN": {"on_each_member's_sign": {"agree": 3, "disagree": 0}, "on_each_pair's_order": {"agree": 3, "disagree": 0}, "mean_difference": -0.183, "mean_absolute_difference_as_percent_of_the_mean_size": 0.2, "mean_absolute_difference_in_changes_between_members_as_percent_of_their_mean_size": 6.0}}}, {"quantity": "shift of the named atom's line from the free molecule's, in eV", "methods_and_checks": ["Plane-wave PAW DFT in VASP 6.6.1, as the difference of total energies with and without a core hole, corrected on a surface for the hole's periodic images. Each functional takes the same structure, which r²SCAN+rVV10 in our DFT code relaxed, mostly from a learned potential's proposal. Each element's binding energies are tied to one measured line, so the functionals' agreement on their size shows little, and it's their changes between members that test them. The runs have a frozen core, and on our test molecules r²SCAN's 2p shifts of Al, Si, P and S were on average 6 to 7% larger than all-electron PySCF's, by up to 0.6 eV, and some metals' were off by as large a share or more. A small shift whose initial- and final-state parts nearly cancel can be off by a larger one. A member with unlike atoms of an element gives the sort that its note names. Unless the quantity names an element, that atom can be of another element from one member to the next, as the one that binds comes first. Outside metals each face has its own zero, its vacuum level, so a change of binding energy between faces includes that of their potentials, and spectra wouldn't show it as it stands. Members can differ in their site and coverage, and their own records have the known errors."], "members": [{"member": "SiH4", "note": "2p3/2 of Si in SiH4, bonded to 4 H; counted from free SiH4's Si bonded to 4 H; its own record has a doubt; its sort is unchecked against measurements", "r²SCAN": -0.02, "HSE06": 0.04, "PBEsol": -0.1}, {"member": "SiH2Cl2", "note": "2p3/2 of Si in SiH2Cl2, bonded to 2 H and 2 Cl; counted from free SiH2Cl2's Si bonded to 2 H and 2 Cl; its own record has a doubt; its sort is unchecked against measurements", "r²SCAN": 0.07, "HSE06": 0.14, "PBEsol": 0.04}, {"member": "SiCl4", "note": "2p3/2 of Si in SiCl4, bonded to 4 Cl, and to F of the surface; counted from free SiCl4's Si bonded to 4 Cl; its own record has a doubt; its sort is unchecked against measurements", "r²SCAN": 0.91, "HSE06": 1.01, "PBEsol": 0.8}], "agreement": {"margin": 0.1, "all methods": {"on_each_member's_sign": {"agree": 1, "disagree": 0, "too_close_to_tell": 2}, "on_each_pair's_order": {"agree": 2, "disagree": 0, "too_close_to_tell": 1}}, "HSE06 against r²SCAN": {"on_each_member's_sign": {"agree": 1, "disagree": 0, "too_close_to_tell": 2}, "on_each_pair's_order": {"agree": 2, "disagree": 0, "too_close_to_tell": 1}, "mean_difference": 0.0767, "mean_absolute_difference_as_percent_of_the_mean_size": 23.0, "mean_absolute_difference_in_changes_between_members_as_percent_of_their_mean_size": 4.3}, "PBEsol against r²SCAN": {"on_each_member's_sign": {"agree": 1, "disagree": 0, "too_close_to_tell": 2}, "on_each_pair's_order": {"agree": 2, "disagree": 0, "too_close_to_tell": 1}, "mean_difference": -0.0733, "mean_absolute_difference_as_percent_of_the_mean_size": 22.0, "mean_absolute_difference_in_changes_between_members_as_percent_of_their_mean_size": 8.6}}}, {"quantity": "shift from the substrate's own line, of a surface atom that the species has changed, in eV", "methods_and_checks": ["Plane-wave PAW DFT in VASP 6.6.1, as the difference of total energies with and without a core hole, corrected on a surface for the hole's periodic images. Each functional takes the same structure, which r²SCAN+rVV10 in our DFT code relaxed, mostly from a learned potential's proposal. Each element's binding energies are tied to one measured line, so the functionals' agreement on their size shows little, and it's their changes between members that test them. The runs have a frozen core, and on our test molecules r²SCAN's 2p shifts of Al, Si, P and S were on average 6 to 7% larger than all-electron PySCF's, by up to 0.6 eV, and some metals' were off by as large a share or more. A small shift whose initial- and final-state parts nearly cancel can be off by a larger one. A member with unlike atoms of an element gives the sort that its note names. Unless the quantity names an element, that atom can be of another element from one member to the next, as the one that binds comes first. Outside metals each face has its own zero, its vacuum level, so a change of binding energy between faces includes that of their potentials, and spectra wouldn't show it as it stands. Members can differ in their site and coverage, and their own records have the known errors."], "members": [{"member": "SiH4", "note": "2p3/2 of surface Al bonded to H and 3 N; its own record has a doubt; its sort is unchecked against measurements. Its polar slab has a field that, by a PBEsol test of one ending, lowers the top's lines against the substrate's own by roughly 0.55 eV, which can be most of a shift.", "r²SCAN": 0.27, "HSE06": 0.28, "PBEsol": 0.24}, {"member": "SiH2Cl2", "note": "2p3/2 of surface Al bonded to 3 N, and to Cl of the species; its own record has a doubt; its sort is unchecked against measurements. Its polar slab has a field that, by a PBEsol test of one ending, lowers the top's lines against the substrate's own by roughly 0.55 eV, which can be most of a shift.", "r²SCAN": 0.39, "HSE06": 0.4, "PBEsol": 0.36}, {"member": "SiCl4", "note": "2p3/2 of surface Al bonded to 3 N, and to Cl of the species; its own record has a doubt; its sort is unchecked against measurements. Its polar slab has a field that, by a PBEsol test of one ending, lowers the top's lines against the substrate's own by roughly 0.55 eV, which can be most of a shift.", "r²SCAN": 0.51, "HSE06": 0.52, "PBEsol": 0.47}], "agreement": {"margin": 0.1, "all methods": {"on_each_member's_sign": {"agree": 3, "disagree": 0}, "on_each_pair's_order": {"agree": 3, "disagree": 0}}, "HSE06 against r²SCAN": {"on_each_member's_sign": {"agree": 3, "disagree": 0}, "on_each_pair's_order": {"agree": 3, "disagree": 0}, "mean_difference": 0.01, "mean_absolute_difference_as_percent_of_the_mean_size": 2.6, "mean_absolute_difference_in_changes_between_members_as_percent_of_their_mean_size": 0.0}, "PBEsol against r²SCAN": {"on_each_member's_sign": {"agree": 3, "disagree": 0}, "on_each_pair's_order": {"agree": 3, "disagree": 0}, "mean_difference": -0.0333, "mean_absolute_difference_as_percent_of_the_mean_size": 8.5, "mean_absolute_difference_in_changes_between_members_as_percent_of_their_mean_size": 4.2}}}, {"quantity": "Cl 2p3/2 binding energy from the clean face's vacuum level, in eV", "methods_and_checks": ["Plane-wave PAW DFT in VASP 6.6.1, as the difference of total energies with and without a core hole, corrected on a surface for the hole's periodic images. Each functional takes the same structure, which r²SCAN+rVV10 in our DFT code relaxed, mostly from a learned potential's proposal. Each element's binding energies are tied to one measured line, so the functionals' agreement on their size shows little, and it's their changes between members that test them. The runs have a frozen core, and on our test molecules r²SCAN's 2p shifts of Al, Si, P and S were on average 6 to 7% larger than all-electron PySCF's, by up to 0.6 eV, and some metals' were off by as large a share or more. A small shift whose initial- and final-state parts nearly cancel can be off by a larger one. A member with unlike atoms of an element gives the sort that its note names. Unless the quantity names an element, that atom can be of another element from one member to the next, as the one that binds comes first. Outside metals each face has its own zero, its vacuum level, so a change of binding energy between faces includes that of their potentials, and spectra wouldn't show it as it stands. Members can differ in their site and coverage, and their own records have the known errors."], "members": [{"member": "SiH2Cl2", "note": "2p3/2 of Cl in SiH2Cl2, bonded to Si, and to Al of the surface; its own record has a doubt; its sort is unchecked against measurements", "r²SCAN": 206.83, "HSE06": 206.85, "PBEsol": 206.78}, {"member": "SiCl4", "note": "2p3/2 of Cl in SiCl4, bonded to Si, and to Al of the surface; the mean of 2 at 206.03 and 1 at 207.05 in r²SCAN; its own record has a doubt; its sort is unchecked against measurements", "r²SCAN": 206.37, "HSE06": 206.41, "PBEsol": 206.33}], "agreement": {"margin": 0.1, "all methods": {"on_each_member's_sign": {"agree": 2, "disagree": 0}, "on_each_pair's_order": {"agree": 1, "disagree": 0}}, "HSE06 against r²SCAN": {"on_each_member's_sign": {"agree": 2, "disagree": 0}, "on_each_pair's_order": {"agree": 1, "disagree": 0}, "mean_difference": 0.03, "mean_absolute_difference_as_percent_of_the_mean_size": 0.0, "mean_absolute_difference_in_changes_between_members_as_percent_of_their_mean_size": 4.3}, "PBEsol against r²SCAN": {"on_each_member's_sign": {"agree": 2, "disagree": 0}, "on_each_pair's_order": {"agree": 1, "disagree": 0}, "mean_difference": -0.045, "mean_absolute_difference_as_percent_of_the_mean_size": 0.0, "mean_absolute_difference_in_changes_between_members_as_percent_of_their_mean_size": 2.2}}}]}